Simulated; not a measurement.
{"formula": "BaBe8As6", "space_group": "R-3", "property": "relaxed structure and formation energy", "method": {"name": "r²SCAN", "program": "dft", "known_error": "On compounds other than oxides and halides in our tests, it missed measured formation enthalpies by 0.06 eV per atom and volumes by 1.6% on average. Its competing phases and elements may have used any of our builds. Put on one zero, their energies agreed within 0.13 meV per atom in nine of ten, but about one magnetic run in fifty ended in another state."}, "notes": ["A learned potential took the relaxation's first steps, and DFT finished it. No distortion of lower symmetry was looked for, except any that an order of spins or orbitals brings, so the crystal may be unstable against one.", "The hull is built from a list of measured and predicted phases of these elements, in the same method. Most of those were relaxed by a learned potential and then loosely by DFT, which in a few left the potential's cell as it was.", "A label such as Be1 counts that element's sites, in the structure's order.", "The formation energy is relative to bcc Ba, hcp Be and black As (not its usual form).", "Our list of phases has no other structure of this formula, so none was compared."], "caution": "Some of these results are doubtful; see the notes after them.", "structure": {"cell": {"a": 9.737, "c": 9.759}, "sites": [["Ba", "3a", 0, 0, 0], ["Be", "6c", 0, 0, 0.3317], ["Be", "18f", 0.056, 0.2485, 0.4233], ["As", "18f", 0.053, 0.2458, 0.6595]], "relaxed_in": "r²SCAN", "before_relaxation": {"source": "a calculated one from the Alexandria database", "space_group": "R-3", "cell": {"a": 9.775, "c": 9.721}, "sites": [["Ba", "3a", 0, 0, 0], ["Be", "6c", 0, 0, 0.332], ["Be", "18f", 0.0587, 0.2476, 0.4237], ["As", "18f", 0.0553, 0.2479, 0.6621]]}}, "values": {"formation_energy_eV_per_atom": -0.311, "energy_above_hull_meV_per_atom": 71, "cohesive_energy_eV_per_atom": 3.62, "band_gap_eV": 0.65, "gap_is_direct": false, "least_direct_gap_eV": 1.27, "density_g_per_cm3": 4.1, "volume_Å3_per_atom": 17.81, "magnetic_order": "none", "dimensions_of_bonding": 3, "is_polar": false, "nearest_neighbours_Å": {"Be–As": 2.18, "Ba–Be": 3.24}, "neighbours": {"Ba": "2 Be at 3.24 Å (180° apart) and 6 As at 3.61 Å [6 more As at 3.98 Å]", "Be1": "3 As at 2.18 Å, 7 Be (3 at 2.37, 3 at 3.25 and 1 at 3.29 Å) and 1 Ba at 3.24 Å", "Be2": "4 As at 2.27 to 2.35 Å [BeAs₄ tetrahedron, angles 103 to 115°]", "As": "5 Be at 2.18 to 2.35 Å and 1 Ba at 3.61 Å"}, "lowest_mixture_of_other_formulas": [{"formula": "Be3As2", "space_group": "P-42_1m", "share_of_atoms": 0.667, "formation_energy_eV_per_atom": -0.183, "structure_is_from": "our own calculations"}, {"formula": "BaBe2As2", "space_group": "I4/mmm", "share_of_atoms": 0.333, "formation_energy_eV_per_atom": -0.779, "structure_is_from": "OQMD"}], "energy_above_that_mixture_meV_per_atom": 71}, "notes_on_the_results": {"notes": ["With a gap as narrow as this crystal's, r²SCAN can put the wrong valley lowest, as it does in Ge.", "Through its 6 As, Ba shares edges with 6 Be, and corners with 18 Be. Through its 3 As, Be1 shares edges with 3 Be, and corners with 3 Ba and 6 Be (Be–As–Be 93 to 112°). Through its 4 As, Be2 shares edges with 1 Ba and 4 Be, and corners with 2 Ba and 8 Be (Be–As–Be 93 to 174°).", "No moments survive from a start with parallel spins.", "The band gap is indirect, from Γ to the zone-boundary point k = (0.5, 0.5, 0). The least direct gap lies at a point near k = (0.27, 0.61, 0.04). Here k is in the reciprocal axes of the conventional cell.", "At its size, the gap in r²SCAN is typically 20 to 40% too narrow, by our tests, and can be under half the real one."]}, "run_times": {"relaxation_and_ground_state": ["The learned potential PET-MAD, first guess at the structure, which DFT may not use (15 atoms): 9 s on 4 vCPUs (AMD EPYC).", "r²SCAN single point, 2 runs (15 atoms): 17 s (54 k-points, spin-polarised) and 18 s (160 k-points) on 4 vCPUs (Intel Xeon).", "r²SCAN relaxation (15 atoms, 81 k-points, 7 steps): 8 s on 16 vCPUs (Intel Xeon).", "r²SCAN single point with band energies (15 atoms, 100 k-points, bands at 108 k-points): 17 s on 16 vCPUs (Intel Xeon).", "r²SCAN single point with band energies, 3 runs (15 atoms, 100 k-points): from 15 s (bands at 15 k-points) to 18 s (bands at 25 k-points) on 4 vCPUs (Intel Xeon), summing to 50 s.", "Together these used 13 vCPU-minutes."]}}